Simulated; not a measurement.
{"formula": "C15H5BBr6F2N2", "space_group": "C2/c", "property": "Bader charges", "method": {"name": "r²SCAN+rVV10, with Bader's analysis of the density", "program": "our DFT code", "known_error": "In our tests on over 100 crystals, our DFT code's and VASP's mean charges of an element differed by 0.01 e in the median, and by about 0.3 e at most, in perchlorates, where our DFT code's match a calculation with all the electrons."}, "notes": ["Sites are numbered by element in the order of the structure's list, and are given only where an element's atoms differ by 0.05 e or more.", "A Bader charge is not an oxidation state: in a salt it's usually smaller, and in an alloy it also counts how the atoms share the space.", "Our own script averages the atoms' charges, and gives any maximum of the density on a bond between two like atoms of a non-metal or metalloid to those atoms."], "caution": "The crystal's structure or ground state is in some doubt; see the notes after the results.", "structure": {"cell": {"a": 13.275, "b": 18.723, "c": 7.631, "beta": 92.28}, "sites": [["C", "4e", 0, 0.1192, 0.25], ["C", "4e", 0, 0.1981, 0.25], ["C", "4e", 0, 0.3463, 0.25], ["C", "8f", 0.0221, 0.3092, 0.4047], ["C", "8f", 0.0222, 0.235, 0.4055], ["C", "8f", 0.0909, 0.0821, 0.2384], ["C", "8f", 0.1869, 0.0136, 0.7063], ["C", "8f", 0.1906, 0.1059, 0.2104], ["C", "8f", 0.25, 0.0457, 0.1889], ["H", "4e", 0, 0.4041, 0.25], ["H", "8f", 0.0397, 0.338, 0.5254], ["H", "8f", 0.0387, 0.2054, 0.5252], ["B", "4e", 0, 0.9578, 0.25], ["N", "8f", 0.0927, 0.0077, 0.2356], ["Br", "8f", 0.1138, 0.4572, 0.8553], ["Br", "8f", 0.2271, 0.1081, 0.6947], ["Br", "8f", 0.2411, 0.198, 0.1964], ["F", "8f", 0.0113, 0.0844, 0.8978]], "relaxed_in": "r²SCAN+rVV10", "starting_structure": "a measured one from the Crystallography Open Database"}, "values": {"mean_charges_e": {"C": 0.12, "H": 0.06, "B": 2.44, "N": -1.49, "Br": 0.02, "F": -0.86}, "charges_of_unlike_sites_e": {"C1": 0.1, "C2": -0.02, "C3": -0.03, "C4": -0.03, "C5": -0.02, "C6": 0.47, "C7": 0.52, "C8": -0.03, "C9": -0.02, "Br1": 0.0, "Br2": 0.05, "Br3": 0.02}, "mean_basin_volumes_Å3": {"C": 10.0, "H": 7.2, "B": 1.2, "N": 11.8, "Br": 36.3, "F": 14.9}}, "ground_state": {"method": "r²SCAN+rVV10", "program": "our DFT code", "energy_above_hull_meV_per_atom": 280, "magnetic_order": "none"}, "notes_on_the_results": {"notes": ["The basins leave out 3% of the cell, where the density is under 0.001 electrons per bohr³.", "The remaining notes are on the crystal's structure and ground state.", "In our tests on crystals of molecules, so narrow a gap in r²SCAN+rVV10 was typically 25 to 40% narrower than HSE06's, which may itself be too narrow."]}, "run_times": {"this_property": ["Our DFT code, r²SCAN+rVV10 single point with Bader charges (62 atoms, 40 k-points): 59 s on 16 vCPUs (Intel Xeon)."]}}